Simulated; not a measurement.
{"formula": "Sc3Cu4Ge2Si2", "space_group": "Immm", "property": "Bader charges", "method": {"name": "r²SCAN, with Bader's analysis of the density", "program": "our DFT code", "known_error": "In our tests on over 100 crystals, our DFT code's and VASP's mean charges of an element differed by 0.01 e in the median, and by about 0.3 e at most, in perchlorates, where our DFT code's match a calculation with all the electrons."}, "notes": ["A Bader charge is not an oxidation state: in a salt it's usually smaller, and in an alloy it also counts how the atoms share the space.", "Our own script averages the atoms' charges, and gives any maximum of the density on a bond between two like atoms of a non-metal or metalloid to those atoms.", "Electrons between the atoms, as in an electride, count as an atom's unless the density has a maximum there."], "structure": {"cell": {"a": 3.954, "b": 6.444, "c": 13.167}, "sites": [["Sc", "2a", 0, 0, 0], ["Sc", "4j", 0.5, 0, 0.3726], ["Cu", "8l", 0, 0.3061, 0.3232], ["Ge", "4h", 0, 0.1948, 0.5], ["Si", "4i", 0, 0, 0.2166]], "relaxed_in": "r²SCAN", "starting_structure": "a calculated one from the Open Quantum Materials Database"}, "values": {"mean_charges_e": {"Sc": 1.57, "Cu": -0.34, "Ge": -1.16, "Si": -0.52}, "mean_basin_volumes_Å3": {"Sc": 11.1, "Cu": 13.8, "Ge": 22.5, "Si": 17.1}}, "ground_state": {"method": "r²SCAN", "program": "our DFT code", "energy_above_hull_meV_per_atom": 0, "magnetic_order": "none"}, "run_times": {"this_property": ["Our DFT code, r²SCAN single point with Bader charges (11 atoms, 540 k-points): 46 s on 4 vCPUs (AMD EPYC)."]}}